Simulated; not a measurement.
{"formula": "K2LiAlP2", "space_group": "Ibam", "property": "point defect", "of": {"defect": "Li vacancy"}, "method": {"name": "DD-RSH-CAM supercell at one k-point, with the atoms held where r²SCAN left them after a search in PBEsol, and corrected for its size", "program": "VASP 6.6.1, with our DFT code for the band gap and the permittivities, and pydefect 0.10.1 for the correction"}, "notes": ["Charges from +1 to −1 were calculated, in a supercell of 60 atoms whose images lie 12.1 Å apart. There, at one mean-value k-point, away from Γ, VASP relaxed six defect structures with PBEsol, and then, with r²SCAN, the best at each charge that the defect held. A relaxation stops, often at its first step in the second functional, once it is predicted to gain under 4 meV more in the first or 8 meV in the second, and that gain is counted. One that runs out of steps may have up to 50 meV left. The size correction (after Kumagai and Oba) uses a static permittivity of 8.3 to 11.1 by axis.", "The remaining notes are on the crystal's structure and ground state.", "The gap in r²SCAN is typically 20 to 30% too narrow, by our tests."], "caution": "Some of these results are doubtful; see the notes after them.", "structure": {"cell": {"a": 6.145, "b": 14.741, "c": 6.092}, "sites": [["K", "8j", 0.2265, 0.1741, 0], ["Li", "4a", 0, 0, 0.25], ["Al", "4b", 0.5, 0, 0.25], ["P", "8j", 0.2207, 0.4114, 0]], "relaxed_in": "r²SCAN", "starting_structure": "a calculated one from the Materials Project"}, "values": {"stable_charges": null, "transition_levels": null}, "ground_state": {"method": "r²SCAN", "program": "our DFT code", "energy_above_hull_meV_per_atom": 0, "magnetic_order": "none"}, "notes_on_the_results": {"notes": ["VASP then ran DD-RSH-CAM on two of the defect's structures and on the perfect cell, with the atoms held. Those are the states that were stable in r²SCAN or might become so, and the hybrid hasn't tested any other charge. The valence-band top is the perfect cell's highest level, moved by r²SCAN's step from its k-point to the true top, and the gap of 3.1 eV is DD-RSH-CAM's by our DFT code. DD-RSH-CAM's share of exact exchange falls from 100% at short range to 19% at long range, which is the inverse of the crystal's electronic permittivity, and is half way between at 0.4 Å.", "Its levels in DD-RSH-CAM aren't settled, since at a charge of 0 a carrier has a wide orbital, which in so small a cell gains up to 0.3 eV too much by exchange with itself.", "Counting from the valence-band top, the study from r²SCAN's energies, in HSE06's gap of 2.6 eV, has (0/−1) at 0.32 eV. That puts (0/−1) 2.32 eV below HSE06's conduction-band bottom. That study's energy at a charge of 0 isn't plain r²SCAN's, whose self-interaction tends to spread a carrier. The trapped hole's energy is taken from its orbital, as calculated in the same structure without that carrier.", "These further numbers aren't settled. By DD-RSH-CAM's own states, at 0 and −1, (0/−1) lies 0.39 eV above the valence-band top. The energy of so spread a hole depends on the cell. At its one k-point, the perfect crystal's highest filled level lies 0.00 eV below the valence-band top, and the hole gains up to 0.30 eV by exchange with itself."], "on_the_method": {"known_error": "This sort of defect wasn't checked systematically, but donors' levels deeper than 0.1 eV were 0.4 eV from measured ones on average, and anion vacancies' 0.2 eV."}}, "run_times": {"this_property": ["Our DFT code, r²SCAN DFPT permittivity and Born charges with their ground state (12 atoms, 64 k-points, further k-points of its own for the field's response): 10 s on 16 vCPUs (AMD EPYC).", "Our DFT code, RPA@r²SCAN dielectric matrix at one q-point with its ground state (12 atoms, 4 k-points, 1,151 empty bands, 150 eV screening cutoff): 56 s on 16 vCPUs (Intel Xeon).", "Our DFT code, DD-RSH-CAM single point (12 atoms, 32 k-points): 65 s on 16 vCPUs (Intel Xeon).", "Our DFT code, DD-RSH-CAM's screened stand-in single point with band energies (12 atoms, 32 k-points, bands at 8 k-points): 1.7 min on 16 vCPUs (Intel Xeon).", "Our DFT code, r²SCAN single point (12 atoms, 32 k-points): 4 s on 4 vCPUs (AMD EPYC).", "Our DFT code, HSE06 single point with band energies (12 atoms, 32 k-points, bands at 8 k-points): 2.7 min on 16 vCPUs (Intel Xeon).", "Our DFT code, r²SCAN single point with band energies (12 atoms, 64 k-points, bands at 4 k-points): 10 s on 4 vCPUs (Intel Xeon).", "Our DFT code, r²SCAN DFPT Γ-point phonons, permittivity and Born charges with their ground state (12 atoms, 64 k-points, further k-points of its own for the field's response): 33 s on 4 vCPUs (AMD EPYC).", "pydefect, finite-size charge corrections, 9 runs: 2 to 3 s each on 4 vCPUs (AMD EPYC), summing to 23 s.", "Its runs, timed or not, include those on the perfect crystal, and the semilocal search for the defect's structures."]}}